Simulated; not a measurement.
{"formula": "Bi6SeO12", "space_group": "R-3", "property": "dielectric response", "method": {"name": "r²SCAN perturbation theory, at 0 K", "program": "dft", "known_error": "In our tests of r²SCAN on salts of Pb or Bi, without spin–orbit coupling, the static permittivity was typically 17% from the measured one and up to 68% (12 crystals), and no electronic permittivity under 10 was compared with a measurement."}, "notes": ["The indices and the reflectance, at normal incidence, hold well below the gap and above the vibrations, and the polarisability is by Clausius and Mossotti's relation. A single permittivity is a mean over directions, and the single index and the reflectance follow from the mean electronic permittivity. The principal indices are listed lowest first, and the birefringence is their spread.", "Tensors have x along a and y in the plane of a and b, and a Born tensor is that of the atom at its site's listed position, with a row for each direction of the field. An element's sites are numbered in the structure's order.", "The listed frequencies are harmonic, at Γ and transverse, with each degenerate set given once. Stability away from Γ wasn't calculated.", "The remaining notes are on the crystal's structure and ground state.", "With spin–orbit coupling a gap in r²SCAN is usually too narrow, so it needn't be nearer the real one than the gap without."], "caution": "Some of these results are doubtful; see the notes after them.", "values": {"static_permittivity": 32.1, "electronic_permittivity": 5.92, "ionic_permittivity": 26.2, "refractive_index": 2.43, "principal_refractive_indices": [2.365, 2.365, 2.564], "birefringence": 0.199, "reflectance_below_the_gap": 0.174, "electronic_polarisability_Å3_per_formula_unit": 42.6, "static_permittivity_tensor": [[25.1, 0, 0], [0, 25.1, 0], [0, 0, 45.9]], "electronic_permittivity_tensor": [[5.59, 0, 0], [0, 5.59, 0], [0, 0, 6.57]], "born_charges_e": [{"site": "Bi", "mean": 4.4, "tensor": [[4.54, 0.12, -0.32], [0.06, 3.83, 0.25], [-0.25, 0.29, 4.84]]}, {"site": "Se", "mean": 6.06, "tensor": [[6.27, -0.2, 0], [0.2, 6.27, 0], [0, 0, 5.64]]}, {"site": "O1", "mean": -2.61, "tensor": [[-1.82, 0.43, -0.21], [0.33, -2.74, 0.65], [-0.37, 1.19, -3.29]]}, {"site": "O2", "mean": -2.8, "tensor": [[-3.39, -0.59, 0.01], [-0.49, -2.51, 0], [0.1, -0.39, -2.49]]}], "infrared_active_frequencies_cm-1": [77, 80, 108, 126, 136, 159, 210, 242, 247, 282, 314, 331, 370, 458, 484, 516, 522, 571], "permittivity_that_each_adds": [1.54, 0.23, 4.95, 6.99, 0.3, 2.58, 1.53, 3.63, 0.21, 0.22, 1.27, 0.25, 1.39, 0.04, 0.06, 0.22, 0.2, 0.54], "other_optical_frequencies_cm-1": [69, 69, 89, 92, 125, 140, 154, 191, 218, 271, 307, 361, 392, 432, 464, 465, 587, 667], "highest_polar_longitudinal_frequency_cm-1": 651}, "structure": {"cell": {"a": 10.412, "c": 9.186}, "sites": [["Bi", "18f", 0.0471, 0.2372, 0.6597], ["Se", "3a", 0, 0, 0], ["O", "18f", 0.0363, 0.161, 0.8894], ["O", "18f", 0.0399, 0.203, 0.3922]], "relaxed_in": "r²SCAN", "starting_structure": "a calculated one from the Alexandria database"}, "ground_state": {"method": "r²SCAN", "program": "dft", "energy_above_hull_meV_per_atom": 103, "magnetic_order": "none"}, "notes_on_the_results": {"notes": ["The k-mesh may be coarse for the vibrations. It wasn't refined further, since a small error in their forces would change the static permittivity by under 4%.", "Of the 26.2 that the ions add to the mean permittivity, 6.99 comes from the vibration at 126 cm⁻¹ (kinetic energy 51% O and 47% Bi), 4.95 from that at 108 cm⁻¹ (56% O, 29% Bi and 15% Se) and 3.63 from that at 242 cm⁻¹ (91% O). The lowest vibration that adds 0.1 or more is at 77 cm⁻¹ (79% Bi, 11% O and 10% Se), and adds 1.54. The polar vibrations' mean frequency, weighted by what each adds and taken over inverse squares, is 136 cm⁻¹.", "The lowest optical vibration's kinetic energy is 97% Bi, and the highest one's 99% O.", "The structure's symmetry forbids piezoelectricity.", "The remaining notes are on the crystal's structure and ground state.", "Without spin–orbit coupling, a wide gap in r²SCAN of an oxide of Bi is typically within about 10% of the measured edge of absorption."]}, "run_times": {"this_property": ["r²SCAN DFPT Γ-point phonons, permittivity and Born charges with their ground state (19 atoms, 4×4×4 k-mesh, further k-points of its own for the field's response): 3.6 min on 4 vCPUs (Intel Xeon 6975P-C)."]}}